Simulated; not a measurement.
{"formula": "Ge2SiS4", "space_group": "P2_1/c", "property": "point defect", "of": {"defect": "S vacancy", "site": ["S", "4e", 0.2487, 0.5411, 0.4064]}, "method": {"name": "r²SCAN+rVV10 supercell at one k-point, searched from several starting structures in PBEsol, corrected for its size, and set against HSE06's band edges", "program": "VASP 6.6.1, with our DFT code for the band edges and the permittivity, and pydefect 0.10.1 for the correction", "known_error": "Seven anion vacancies' levels were 0.6 eV from measured ones on average; formation energies were 0.5 eV off for Schottky and Frenkel pairs, nearly all in halides, and a like calculation of neutral oxygen vacancies was 0.8 eV off."}, "notes": ["The remaining notes are on the crystal's structure and ground state.", "The gap in r²SCAN+rVV10 is typically 20 to 30% too narrow, by our tests."], "caution": "Some of these results are doubtful; see the notes after them.", "structure": {"cell": {"a": 8.015, "b": 8.38, "c": 10.923, "beta": 117.37}, "sites": [["Ge", "4e", 0.0347, 0.1679, 0.2803], ["Ge", "4e", 0.4754, 0.747, 0.9026], ["Si", "4e", 0.1997, 0.7179, 0.5298], ["S", "4e", 0.0659, 0.1902, 0.6043], ["S", "4e", 0.1939, 0.6237, 0.7101], ["S", "4e", 0.2487, 0.5411, 0.4064], ["S", "4e", 0.4319, 0.6296, 0.0857]], "relaxed_in": "r²SCAN+rVV10", "starting_structure": "a guess, made by putting other elements into another crystal's structure, and relaxing or resizing it with learned potentials"}, "values": {"host_band_gap_eV": 3.04, "stable_charges": [2, 0], "further_charges_may_be_stable": true, "transition_levels": [{"charges": "+2/0", "above_valence_band_eV": 0.98, "below_conduction_band_eV": 2.06}], "formation_energy_with_fermi_level_at_valence_band_top_eV": {"+2": -0.27, "+1": 1.25, "0": 1.7}, "formation_energy_with_fermi_level_in_mid_gap_eV": 1.7, "growth_for_these_energies": {"favours_the_defect": "most", "chemical_potentials_from_elements_at_0_K_eV": {"S": -0.6}, "in_equilibrium_with": ["the phases into which the crystal would decompose, in its place", "elemental Ge", "solid GeSiS₄ from Alexandria", "solid SiS₂ from the Materials Project"]}}, "ground_state": {"method": "r²SCAN+rVV10", "program": "our DFT code", "energy_above_hull_meV_per_atom": 56, "magnetic_order": "none"}, "notes_on_the_results": {"notes": ["Charges from +2 to 0 were calculated, in a supercell of 56 atoms whose images lie 10.9 Å apart. There, at one mean-value k-point, away from Γ, VASP relaxed nine defect structures with PBEsol, and then, with r²SCAN+rVV10, the best at each charge that the defect held. A relaxation stops, often at its first step in the second functional, once it is predicted to gain under 4 meV more in the first or 8 meV in the second, and that gain is counted. One that runs out of steps may have up to 50 meV left. The size correction (after Kumagai and Oba) uses a static permittivity of 11.1 to 12.5 by axis. Of three sites it is on the one that is lowest at a charge of +2, by 0.17 and 0.36 eV in PBEsol. Its other charges were started only there, and on another site its levels may differ. Of the four sites that S has, only three were calculated.", "Aligned by the mean electrostatic potential, HSE06's valence-band top lies 0.28 eV below r²SCAN+rVV10's, and its conduction-band bottom 0.27 eV above r²SCAN+rVV10's, whose gap is 2.49 eV with the supercell's settings. Unless it is said below, a deep level stays put while those edges move, so its depth changes by that edge's shift.", "The level (+2/0) takes more than one electron at once (negative U), and there the charge +1 lies 0.54 eV higher.", "At a charge of +2, one Ge atom nearby moves 1.1 Å away from the site, and then has 3 S at 2.43 to 2.64 Å, while 2 other Ge atoms move 0.7 to 0.9 Å. At a charge of 0, its nearest Si (at first 2.16 Å away) moves about 0.15 Å outwards, and its 2 nearest Ge (at first 2.49 to 2.56 Å away) move by 0.3 to 0.7 Å inwards.", "These energies put the crystal 56 meV per atom above its competing phases of other formulas, so it is taken as level with them, which narrows the chemical potentials' range or fixes them.", "No run was made at a negative charge, since the search stops where PBEsol shows no level of the defect's own for more electrons, so such a state isn't ruled out.", "A separate search, for the crystal's doping limits, found this defect lower, with a formation energy at the valence-band top of 3.74 eV at a charge of −1, 5.16 eV at −2 and 7.18 eV at −3, though perhaps on another site. So a stable charge or a level may be missing or wrong here.", "With the Fermi level less than 0.14 eV above the valence-band top its energy is below zero, so it would form until it had pushed the Fermi level back. No growth is in equilibrium with so unstable a crystal. Its own atoms' chemical potentials are on average 0.06 eV higher than those that are used, and one element's may be many times that, which would shift the formation energies, but not the levels.", "Only the nearest neighbours are listed, so longer bonds may be left out. HSE06 often makes so wide a gap too narrow, by a few tenths of an eV or, in the widest, by over 2 eV, so levels may lie further from one edge or both than is given, and one just inside the true gap may be missed. The edges' error also passes into the formation energies of charged states, and of those with a shallow or localised carrier."]}, "run_times": {"this_property": ["Our DFT code, r²SCAN single point (28 atoms, 16 k-points): 12 s on 4 vCPUs (AMD EPYC).", "Our DFT code, r²SCAN single point (28 atoms, 60 k-points): 12 s on 16 vCPUs (AMD EPYC).", "Our DFT code, r²SCAN single point with band energies, 3 runs (28 atoms, 16 k-points): from 14 s (bands at 34 k-points) to 20 s (bands at 50 k-points) on 16 vCPUs (AMD EPYC), summing to 51 s.", "Our DFT code, HSE06 single point with band energies (28 atoms, 20 k-points, bands at 3 k-points): 3.9 min on 32 vCPUs (AMD EPYC).", "Our DFT code, r²SCAN single point with band energies (28 atoms, 30 k-points, bands at 4 k-points): 8 s on 16 vCPUs (AMD EPYC).", "Our DFT code, r²SCAN DFPT Γ-point phonons, permittivity and Born charges with their ground state (28 atoms, 24 k-points, further k-points of its own for the field's response): 1.9 min on 16 vCPUs (AMD EPYC).", "pydefect, finite-size charge corrections, 8 runs: 2 s each on 4 vCPUs (Intel Xeon), summing to 16 s.", "Its runs, timed or not, include those on the perfect crystal, and any on an element, but not those behind its hull of competing phases."]}}